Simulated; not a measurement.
{"material": "amorphous Al₆₅Nb₃₅ oxide", "family": "amorphous high-κ oxides", "design": {"base": "Al", "second": "Nb", "second_percent": 35, "third": null, "third_percent": 0, "fourth": null, "fourth_percent": 0, "nitrogen": 0}, "nominal_atomic_percent": {"Al": 22.81, "Nb": 12.28, "O": 64.91}, "method": "The learned potential PET-MAD-S 1.6 cooled 6 melts of about 98 atoms (starting temperature 3400 to 4000 K) at 75 to 88 K/ps, with its pressure corrected to DFT's, to 45% of their starting temperature, and then to 300 K in a few ps. r²SCAN+rVV10 then relaxed each glass's atoms and volume at 0 K. Springs kept the hot anions from pairing. So fast a quench leaves more disorder than a real glass has, and the composition may really crystallise or unmix. VASP then calculated the cells in r²SCAN+rVV10 at one k-point, without spin. A cell counts as relaxed if no force is over 0.15 eV/Å. A learned potential proposes how the ions follow a strain or a field, and directions in which it slides are pinned. That can leave one cell's modulus a fifth too high. The moduli are Voigt's averages, an upper bound. Neighbours are counted within 1.32 times the cation's usual distance to its three nearest anions, and their means are over the cations. The mean bond length averages each kind of bond's median. The formation energy is from the elements' crystals and molecules, whose runs had their own cutoff and k-meshes, with no correction. The electrons' responses are plain r²SCAN's. The spectrum is of independent electrons on a finer mesh, with the empty bands raised by HSE06's shift. Tauc's line is fitted where α is 30,000 to 200,000 per cm, and no gap is given where it ends well below the cells' lowest transitions. The index is at 633 nm, from ε∞ in a finite field, with that spectrum's dispersion.", "check_against_measurements": {"summary": "Against measurements on dense films and bulk glasses of oxides and oxynitrides, this method's mean error, and its root-mean-square error in a change, were: density 1% low and 5% (45 cases); Young's modulus 18% low and 21% (29 cases); index 1% high and 3% (34 cases); dielectric constant κ 3% low and 37% (76 cases); Tauc gap 13% low and 23% (31 cases, and 1 with no value). Over amorphous materials of all sorts, they were 1% high and 2% for 50 bond lengths, and 1% high and 13% for 53 coordination numbers. No formation energy or thermal conductivity was compared.", "properties": {"density": {"bar": "met", "least_change_taken_as_resolved": "12%"}, "Young's modulus": {"bar": "missed, with an error in a change of 21% (23% among films), against a bar of 11% and 64% for predicting no change", "least_change_taken_as_resolved": "26%"}, "refractive index": {"bar": "missed, with an error in a change of 4.1% among films, against a bar of 3.5% and 19% for predicting no change", "least_change_taken_as_resolved": "7%"}, "dielectric constant κ": {"bar": "missed, with an error in a change of 37% (45% among films), against a bar of 15% and 90% for predicting no change", "least_change_taken_as_resolved": "57%"}, "Tauc gap": {"bar": "missed, with an error in a change of 23%, against a bar of 9% and 39% for predicting no change", "least_change_taken_as_resolved": "26%"}, "mean bond length": {"bar": "missed, with an error in a change of 2.7% among films, against a bar of 2% and 22% for predicting no change", "least_change_taken_as_resolved": "4%"}, "mean coordination number": {"bar": "missed, with an error in a change of 13% (15% among films), against a bar of 10% and 69% for predicting no change", "least_change_taken_as_resolved": "17%"}}}, "density_g_per_cm3": {"mean": 3.942, "standard_error": 0.068, "cells": 6}, "youngs_modulus_gpa": {"mean": 123.985, "standard_error": 7.492, "cells": 6}, "refractive_index": {"mean": 1.937, "standard_error": 0.017, "cells": 4}, "static_dielectric_constant": {"mean": 13.074, "standard_error": 0.803, "cells": 4}, "tauc_gap_ev": {"mean": 4.237, "standard_error": 0.18, "cells": 4}, "mean_coordination": {"mean": 5.087, "standard_error": 0.051, "cells": 6}, "mean_bond_length_angstrom": {"mean": 1.884, "standard_error": 0.005, "cells": 6}, "formation_energy_ev_per_atom": {"mean": -3.058, "standard_error": 0.006, "cells": 6}, "reuss_lower_bound_on_youngs_modulus_gpa": 114.847, "neighbours": {"Al": {"O": {"number": 4.701, "median_distance_angstrom": 1.815}}, "Nb": {"O": {"number": 5.806, "median_distance_angstrom": 1.987}}, "O": {"Al": {"number": 1.654, "median_distance_angstrom": 1.815}, "Nb": {"number": 1.097, "median_distance_angstrom": 1.987}}}, "spectrum": {"note": "Near and below the gap it includes the defect states that so fast a quench leaves.", "photon_energy_ev": [3.2, 3.7, 4.2, 4.7, 5.2, 5.7, 6.2, 6.7, 7.2], "epsilon_2": [0.0, 0.0, 0.02, 0.319, 1.054, 2.114, 3.037, 3.388, 3.248]}, "notes_on_the_results": {"remarks": ["HSE06's highest filled and lowest empty levels at Γ, which may be a defect's, lie 4.30, 4.25, 4.00, 4.21 eV apart in the cells. It puts the six levels on each side of the gap 1.14 eV further apart, on average, than r²SCAN does.", "Tauc's line is fitted to the cells' mean r²SCAN spectrum of independent electrons, raised by that much, where α is 30,000 to 200,000 cm⁻¹. α first reaches 10,000 cm⁻¹ at 4.40 eV and 100,000 cm⁻¹ at 5.15 eV.", "The cells' own indices are 1.915, 1.944, 1.906, 1.981, and those cells' mean density is 3.953 g/cm³."]}, "run_times": ["melt and quench on the learned potential PET-MAD-S 1.6 (with VASP's single points, to correct its pressure), 6 runs (97 to 102 atoms): 9,201 to 10,326 s each on 4 vCPUs (AMD EPYC).", "r²SCAN+rVV10 relaxation in VASP, 6 runs (97 to 102 atoms): 191 to 904 s each on 16 vCPUs (AMD EPYC, Intel Xeon).", "r²SCAN response to a field in VASP, 4 runs (97 to 102 atoms): 787 to 2,163 s each on 16 vCPUs (AMD EPYC, Intel Xeon).", "r²SCAN+rVV10 force constants in VASP, 4 runs (97 to 102 atoms): 379 to 895 s each on 16 vCPUs (AMD EPYC, Intel Xeon).", "r²SCAN+rVV10 elastic constants in VASP, 6 runs (97 to 102 atoms): 546 to 1,230 s each on 16 vCPUs (AMD EPYC, Intel Xeon).", "HSE06 levels in VASP, 4 runs (97 to 102 atoms): 145 to 209 s each on 16 vCPUs (AMD EPYC, Intel Xeon).", "r²SCAN optical spectrum in VASP, 4 runs (97 to 102 atoms): 487 to 768 s each on 16 vCPUs (AMD EPYC)."]}